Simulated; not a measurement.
{"material": "amorphous Si₇₀Al₂₀Ca₁₀ oxynitride with 42% N", "family": "silicate glasses and oxynitrides", "design": {"base": "Si", "second": "Ca", "second_percent": 10, "third": "Al", "third_percent": 20, "fourth": null, "fourth_percent": 0, "nitrogen": 42}, "nominal_atomic_percent": {"Al": 8.04, "Ca": 4.02, "N": 25.12, "O": 34.68, "Si": 28.14}, "method": "One cell of this glass, which learned potentials quenched from the melt and DFT then relaxed. One cell's values scatter about the glass's. Springs kept the hot anions from pairing. So fast a quench leaves more disorder than a real glass has, and the composition may really crystallise or unmix. VASP then calculated the cells in r²SCAN+rVV10 at one k-point, without spin. A cell counts as relaxed if no force is over 0.15 eV/Å. A learned potential proposes how the ions follow a strain or a field, and directions in which it slides are pinned. That can leave one cell's modulus a fifth too high. The moduli are Voigt's averages, an upper bound. Neighbours are counted within 1.32 times the cation's usual distance to its three nearest anions, and their means are over the cations. The mean bond length averages each kind of bond's median. The formation energy is from the elements' crystals and molecules, whose runs had their own cutoff and k-meshes, with no correction. The electrons' responses are plain r²SCAN's. The spectrum is of independent electrons on a finer mesh, with the empty bands raised by HSE06's shift. Tauc's line is fitted where α is 30,000 to 200,000 per cm, and no gap is given where it ends well below the cells' lowest transitions. The index is at 633 nm, from ε∞ in a finite field, with that spectrum's dispersion.", "check_against_measurements": {"summary": "Against measurements on dense films and bulk glasses of oxides and oxynitrides, this method's mean error, and its root-mean-square error in a change, were: density 1% low and 5% (45 cases); Young's modulus 18% low and 21% (29 cases); index 1% high and 3% (34 cases); dielectric constant κ 3% low and 37% (76 cases); Tauc gap 13% low and 23% (31 cases, and 1 with no value). Over amorphous materials of all sorts, they were 1% high and 2% for 50 bond lengths, and 1% high and 13% for 53 coordination numbers. No formation energy or thermal conductivity was compared.", "properties": {"density": {"bar": "met", "least_change_taken_as_resolved": "12%"}, "Young's modulus": {"bar": "missed, with an error in a change of 21% (23% among films), against a bar of 11% and 64% for predicting no change", "least_change_taken_as_resolved": "26%"}, "refractive index": {"bar": "missed, with an error in a change of 4.1% among films, against a bar of 3.5% and 19% for predicting no change", "least_change_taken_as_resolved": "7%"}, "dielectric constant κ": {"bar": "missed, with an error in a change of 37% (45% among films), against a bar of 15% and 90% for predicting no change", "least_change_taken_as_resolved": "45%"}, "Tauc gap": {"bar": "missed, with an error in a change of 23%, against a bar of 9% and 39% for predicting no change", "least_change_taken_as_resolved": "26%"}, "mean bond length": {"bar": "missed, with an error in a change of 2.7% among films, against a bar of 2% and 22% for predicting no change", "least_change_taken_as_resolved": "4%"}, "mean coordination number": {"bar": "missed, with an error in a change of 13% (15% among films), against a bar of 10% and 69% for predicting no change", "least_change_taken_as_resolved": "17%"}}}, "atoms_in_the_cell": {"Al": 8, "Ca": 4, "N": 26, "O": 35, "Si": 29}, "density_g_per_cm3": 2.651, "youngs_modulus_gpa": 130.824, "mean_coordination": 4.195, "mean_bond_length_angstrom": 1.819, "formation_energy_ev_per_atom": -2.165, "bulk_modulus_gpa": 97.865, "shear_modulus_gpa": 51.215, "failures": [], "structure_from_the_learned_potential": {"cubic_cell_side_angstrom": 10.995, "positions_angstrom": {"Al": [[5.5, 4.254, 9.437], [7.632, 10.584, 6.763], [2.412, 3.218, 3.495], [6.706, 6.618, 10.94], [4.603, 5.161, 7.359], [9.838, 7.171, 9.152], [3.584, 8.3, 7.712], [8.127, 5.283, 8.17]], "Ca": [[8.516, 5.457, 3.863], [8.011, 1.564, 9.077], [4.804, 1.349, 2.999], [0.41, 7.654, 6.12]], "N": [[7.534, 5.132, 0.792], [4.772, 8.536, 6.376], [8.115, 1.447, 6.432], [3.38, 6.449, 8.113], [5.475, 10.204, 2.272], [1.785, 4.212, 1.797], [0.728, 7.177, 8.826], [5.458, 3.155, 1.489], [1.241, 3.018, 4.922], [6.124, 0.043, 5.743], [4.96, 7.748, 3.77], [4.828, 5.626, 5.624], [0.448, 1.764, 1.035], [6.14, 5.169, 3.271], [9.078, 5.627, 9.681], [3.677, 10.293, 4.347], [7.309, 1.152, 1.134], [2.48, 5.879, 10.527], [1.321, 8.725, 4.239], [1.369, 6.653, 2.068], [5.191, 5.846, 10.332], [1.512, 0.243, 5.786], [2.014, 9.379, 7.776], [9.421, 8.812, 9.881], [2.017, 1.676, 7.752], [9.815, 0.549, 10.083]], "O": [[6.17, 3.117, 5.29], [0.939, 9.607, 10.318], [6.378, 2.827, 9.948], [5.199, 0.692, 0.04], [3.09, 8.742, 2.149], [2.786, 1.987, 2.245], [6.221, 7.354, 1.473], [0.705, 5.529, 5.992], [10.627, 2.056, 6.825], [6.992, 7.129, 5.558], [9.581, 1.13, 2.826], [7.126, 9.734, 0.051], [8.587, 9.236, 6.266], [9.558, 3.85, 5.383], [0.295, 2.752, 9.553], [1.09, 0.171, 3.182], [10.493, 10.15, 1.295], [8.054, 3.367, 2.605], [2.604, 2.695, 10.492], [8.889, 6.854, 7.446], [3.324, 8.306, 9.702], [7.438, 10.297, 8.499], [1.608, 4.356, 8.374], [10.232, 5.197, 1.075], [4.198, 3.804, 8.364], [3.966, 5.973, 1.94], [7.034, 7.714, 9.56], [3.994, 3.5, 4.081], [6.372, 5.111, 8.042], [9.191, 3.07, 10.893], [7.132, 1.324, 3.771], [9.479, 7.151, 4.923], [10.788, 4.91, 3.576], [3.946, 10.922, 7.099], [8.655, 3.63, 7.798]], "Si": [[6.707, 4.167, 1.92], [9.006, 4.715, 0.065], [10.345, 10.055, 10.616], [6.022, 2.084, 0.36], [1.878, 10.353, 4.379], [6.811, 1.568, 5.353], [1.113, 1.862, 6.208], [10.423, 1.978, 10.648], [0.165, 4.357, 5.113], [4.673, 10.205, 5.83], [5.269, 4.352, 4.587], [2.344, 0.026, 7.295], [7.745, 9.158, 9.672], [10.916, 0.5, 2.111], [1.61, 8.644, 9.252], [2.595, 5.692, 1.193], [1.834, 5.847, 8.879], [0.394, 5.241, 2.14], [1.82, 2.85, 9.005], [3.866, 6.647, 9.838], [8.101, 1.713, 2.523], [9.205, 2.751, 6.576], [6.268, 10.727, 0.941], [8.451, 7.664, 6.027], [1.94, 2.576, 0.99], [4.412, 9.268, 3.076], [5.351, 7.266, 5.368], [1.823, 8.045, 2.854], [5.354, 6.596, 2.563]]}}, "structure_relaxed_by_dft": {"cubic_cell_side_angstrom": 10.982, "positions_angstrom": {"Al": [[5.497, 4.24, 9.421], [7.629, 10.565, 6.75], [2.413, 3.207, 3.497], [6.683, 6.611, 10.924], [4.595, 5.161, 7.355], [9.829, 7.162, 9.131], [3.608, 8.318, 7.731], [8.121, 5.273, 8.161]], "Ca": [[8.505, 5.464, 3.843], [7.987, 1.549, 9.068], [4.801, 1.338, 3.007], [0.407, 7.653, 6.118]], "N": [[7.523, 5.13, 0.776], [4.78, 8.528, 6.374], [8.122, 1.432, 6.415], [3.375, 6.453, 8.101], [5.472, 10.193, 2.282], [1.78, 4.199, 1.794], [0.726, 7.186, 8.804], [5.446, 3.152, 1.486], [1.239, 3.023, 4.921], [6.122, 0.044, 5.731], [4.938, 7.737, 3.765], [4.816, 5.62, 5.618], [0.453, 1.744, 1.023], [6.126, 5.166, 3.261], [9.108, 5.603, 9.655], [3.671, 10.283, 4.345], [7.299, 1.145, 1.134], [2.46, 5.876, 10.505], [1.328, 8.709, 4.25], [1.352, 6.652, 2.057], [5.174, 5.825, 10.316], [1.517, 0.254, 5.784], [2.027, 9.384, 7.784], [9.41, 8.802, 9.857], [2.025, 1.683, 7.753], [9.816, 0.551, 10.034]], "O": [[6.174, 3.116, 5.288], [0.942, 9.591, 10.332], [6.372, 2.82, 9.937], [5.19, 0.68, 0.041], [3.077, 8.741, 2.142], [2.788, 1.972, 2.251], [6.196, 7.345, 1.461], [0.688, 5.526, 6.018], [10.626, 2.079, 6.836], [6.989, 7.111, 5.52], [9.574, 1.142, 2.835], [7.12, 9.714, 0.049], [8.585, 9.219, 6.251], [9.534, 3.852, 5.378], [0.318, 2.779, 9.558], [1.081, 0.156, 3.176], [10.443, 10.146, 1.288], [8.04, 3.37, 2.597], [2.625, 2.691, 10.49], [8.865, 6.843, 7.436], [3.335, 8.301, 9.699], [7.415, 10.275, 8.485], [1.614, 4.358, 8.35], [10.207, 5.176, 1.093], [4.191, 3.792, 8.35], [3.947, 5.968, 1.935], [7.021, 7.693, 9.54], [3.998, 3.479, 4.081], [6.365, 5.105, 8.028], [9.175, 3.056, 10.875], [7.129, 1.322, 3.763], [9.485, 7.129, 4.918], [10.78, 4.913, 3.589], [3.951, 10.918, 7.085], [8.621, 3.615, 7.791]], "Si": [[6.693, 4.169, 1.906], [8.998, 4.704, 0.059], [10.328, 10.046, 10.595], [6.008, 2.077, 0.362], [1.873, 10.341, 4.379], [6.811, 1.564, 5.345], [1.12, 1.87, 6.211], [10.419, 1.976, 10.618], [0.158, 4.354, 5.123], [4.675, 10.192, 5.818], [5.267, 4.349, 4.582], [2.349, 0.035, 7.296], [7.735, 9.138, 9.655], [10.897, 0.501, 2.107], [1.609, 8.644, 9.25], [2.579, 5.687, 1.184], [1.822, 5.852, 8.849], [0.39, 5.23, 2.145], [1.847, 2.859, 9.0], [3.856, 6.636, 9.828], [8.094, 1.717, 2.516], [9.193, 2.747, 6.573], [6.261, 10.704, 0.944], [8.442, 7.646, 6.011], [1.943, 2.559, 0.992], [4.403, 9.258, 3.073], [5.341, 7.255, 5.359], [1.81, 8.042, 2.849], [5.335, 6.59, 2.559]]}}, "run_times": ["melt and quench on the learned potential PET-MAD-S 1.6 (with VASP's single points, to correct its pressure), 6 runs (97 to 102 atoms): 2,537 to 7,152 s each on 4 vCPUs (AMD EPYC, Intel Xeon).", "r²SCAN+rVV10 relaxation in VASP, 6 runs (97 to 102 atoms): 349 to 483 s each on 16 vCPUs (AMD EPYC).", "r²SCAN response to a field in VASP, 4 runs (97 to 102 atoms): 695 to 1,703 s each on 16 vCPUs (AMD EPYC, Intel Xeon).", "r²SCAN+rVV10 force constants in VASP, 4 runs (97 to 102 atoms): 435 to 703 s each on 16 vCPUs (AMD EPYC, Intel Xeon).", "r²SCAN+rVV10 elastic constants in VASP, 6 runs (97 to 102 atoms): 595 to 1,030 s each on 16 vCPUs (AMD EPYC, Intel Xeon).", "HSE06 levels in VASP, 4 runs (97 to 102 atoms): 101 to 193 s each on 16 vCPUs (AMD EPYC, Intel Xeon).", "r²SCAN optical spectrum in VASP, 4 runs (97 to 102 atoms): 347 to 599 s each on 16 vCPUs (AMD EPYC, Intel Xeon)."]}